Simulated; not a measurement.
{"series": "Knocking atoms off bare Si(100), with buckled dimers (p(2×2)), then modified (added H: 16 in the cell, or 13.5 per nm²), along the normal", "what_changes": "the kicked atoms", "about": "These values are gathered from the members' own records, and the series may have further members that aren't given here. A pair of members is compared in the methods that have both. The methods disagree on it if two put it in opposite orders, each by more than any stated margin, and it's otherwise too close to tell if one is within that margin. Signs are counted likewise. A percentage is null where the mean size is within the margin. Agreement between methods doesn't show that they're right.", "quantities": [{"quantity": "the least kick that takes it off, in eV", "methods_and_checks": ["Molecular dynamics in r²SCAN in VASP, on few k-points, with each threshold found to within 3%. Where surfaces are compared, each has one site, chosen for its few bonds to the host, and beside a foreign atom if any is. It needn't be the easiest site. A group's atoms all get the same velocity, and the threshold for a recoil of just one of them could be quite different. A sample was searched again in other functionals. Three thresholds in r²SCAN were checked against electron-beam damage. A threshold's largest part is the energy to free an atom, which was checked by 24 elements' cohesive energies, without zero-point or spin–orbit terms. In r²SCAN those are a mean of 0.36 eV (6%) off, and the differences between elements 0.51 eV (25%), of which 94% have the right sign. The three thresholds meet the marks that were set beforehand, but those differences miss theirs, of 20%, so a comparison between elemental solids is rough."], "members": [{"member": "H from atom 80, with 1 bond to Si", "r²SCAN": 4.18}, {"member": "SiH₃ from atom 66, with 1 bond to Si", "r²SCAN": 3.76}]}, {"quantity": "the frozen removal energy, in eV", "methods_and_checks": ["In VASP, on few k-points. The energy to take the kicked atoms far away with every atom frozen, theirs and the slab's, as single points on the r²SCAN structure. The slab and the free atoms are each neutral, and each the lowest that a few starting spins led to. The other methods start from r²SCAN's electronic states, and only rVV10 has long-range dispersion. Nothing relaxes, so it's more than a desorption energy. It can't be measured."], "members": [{"member": "H from atom 80, with 1 bond to Si", "r²SCAN": 3.83, "r²SCAN+rVV10": 3.83, "PBEsol": 3.85, "RPBE": 3.69, "HSE06": 3.81}, {"member": "SiH₃ from atom 66, with 1 bond to Si", "r²SCAN": 2.94, "r²SCAN+rVV10": 3.08, "PBEsol": 3.12, "RPBE": 2.66, "HSE06": 2.98}], "agreement": {"margin": 0.1, "all methods": {"on_each_member's_sign": {"agree": 2, "disagree": 0}, "on_each_pair's_order": {"agree": 1, "disagree": 0}}, "r²SCAN+rVV10 against r²SCAN": {"on_each_member's_sign": {"agree": 2, "disagree": 0}, "on_each_pair's_order": {"agree": 1, "disagree": 0}, "mean_difference": 0.07, "mean_absolute_difference_as_percent_of_the_mean_size": 2.1, "mean_absolute_difference_in_changes_between_members_as_percent_of_their_mean_size": 15.7}, "PBEsol against r²SCAN": {"on_each_member's_sign": {"agree": 2, "disagree": 0}, "on_each_pair's_order": {"agree": 1, "disagree": 0}, "mean_difference": 0.1, "mean_absolute_difference_as_percent_of_the_mean_size": 3.0, "mean_absolute_difference_in_changes_between_members_as_percent_of_their_mean_size": 18.0}, "RPBE against r²SCAN": {"on_each_member's_sign": {"agree": 2, "disagree": 0}, "on_each_pair's_order": {"agree": 1, "disagree": 0}, "mean_difference": -0.21, "mean_absolute_difference_as_percent_of_the_mean_size": 6.2, "mean_absolute_difference_in_changes_between_members_as_percent_of_their_mean_size": 15.7}, "HSE06 against r²SCAN": {"on_each_member's_sign": {"agree": 2, "disagree": 0}, "on_each_pair's_order": {"agree": 1, "disagree": 0}, "mean_difference": 0.01, "mean_absolute_difference_as_percent_of_the_mean_size": 0.9, "mean_absolute_difference_in_changes_between_members_as_percent_of_their_mean_size": 6.7}}}]}